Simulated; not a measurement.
{"formula": "GaSe2", "space_group": "P1", "property": "point defect", "of": {"defect": "Ga vacancy", "site": ["Ga", "1a", 0, 0, 0]}, "method": {"name": "HSE06 supercell at one k-point, with the atoms held where r²SCAN+rVV10 left them after a search in PBEsol, and corrected for its size", "program": "VASP 6.6.1, with our DFT code for the band gap and the permittivities, and pydefect 0.10.1 for the correction"}, "notes": ["Charges from +3 to −3 were calculated, in a supercell of 48 atoms whose images lie 10.6 Å apart. There, at one mean-value k-point, away from Γ, VASP relaxed 23 defect structures with PBEsol, and then, with r²SCAN+rVV10, the best at each charge that the defect held. A relaxation stops, often at its first step in the second functional, once it is predicted to gain under 4 meV more in the first or 8 meV in the second, and that gain is counted. One that runs out of steps may have up to 50 meV left. The size correction (after Kumagai and Oba) uses a static permittivity of 8.3 to 17.6 by axis. Of two sites it is on the one that is lowest at a charge of +1, by 0.09 eV in PBEsol. Its other charges were started only there, and on another site its levels may differ.", "Only the nearest neighbours are listed, so longer bonds may be left out."], "caution": "Some of these results are doubtful; see the notes after them.", "values": {"host_band_gap_eV": 1.6, "stable_charges": null, "transition_levels": [{"charges": "0/-2", "above_valence_band_eV": null, "below_conduction_band_eV": null}, {"charges": "-2/-3", "above_valence_band_eV": 1.12, "below_conduction_band_eV": 0.48}]}, "structure": {"cell": {"a": 3.849, "b": 6.041, "c": 6.901, "alpha": 69.54, "beta": 87.06, "gamma": 81.91}, "sites": [["Ga", "1a", 0, 0, 0], ["Ga", "1a", 0.324, 0.582, 0.739], ["Se", "1a", 0.1234, 0.9949, 0.6667], ["Se", "1a", 0.4014, 0.4863, 0.4292], ["Se", "1a", 0.4973, 0.8919, 0.2387], ["Se", "1a", 0.8427, 0.4184, 0.9709]], "relaxed_in": "r²SCAN+rVV10", "starting_structure": "a calculated one from the Alexandria database"}, "ground_state": {"method": "r²SCAN+rVV10", "program": "our DFT code", "energy_above_hull_meV_per_atom": 82, "magnetic_order": "none"}, "notes_on_the_results": {"notes": ["VASP then ran HSE06 on four of the defect's structures and on the perfect cell, with the atoms held. Those are the states that were stable in r²SCAN or might become so, and the hybrid hasn't tested any other charge. The valence-band top is the perfect cell's highest level, moved by r²SCAN's step from its k-point to the true top, and the gap of 1.6 eV is HSE06's by our DFT code.", "At a charge of −1 it was run only without spin, between two states that have spin. So a lower state there may have been missed, and the level that skips it isn't settled.", "As the Fermi level rises through the gap, the defect's charge seems to go from 0 to −2, then −3. (0/−2) isn't settled, and came out 0.62 eV above the valence-band top and 0.98 eV below the conduction-band bottom. It takes more than one electron at once (negative U), and there the charge −1 lies 0.14 eV higher. (−2/−3) lies 1.12 eV above the valence-band top and 0.48 eV below the conduction-band bottom. No positive state was found to be stable in the gap.", "Counting from the valence-band top, the study from r²SCAN+rVV10's energies, in the same gap, has (0/−1) at 0.47 eV; (−1/−2) at 0.55 eV; (−2/−3) at 1.13 eV.", "At a charge of 0, with one unpaired electron and 81% of the atoms' spin on three Se, one Se atom nearby moves 1.2 Å towards the site, and then has 1 Se at 2.40 Å and 1 Ga at 2.42 Å, while one other Se atom moves 0.6 Å towards the site. At a charge of −2, with one unpaired electron and 82% of the atoms' spin on four Se, its 4 nearest Se (at first 2.33 to 2.48 Å away) move by up to 0.2 Å outwards and 0.5 Å inwards. At a charge of −3, its 4 nearest Se (at first 2.33 to 2.48 Å away) move by up to 0.2 Å inwards.", "The study in r²SCAN has this doubt. The charge +1 would be stable if its energy weren't taken to move with the valence-band top from r²SCAN to HSE06. In our runs HSE06 gave about two thirds of such defects a positive charge, so any level near that band may be wrong, and +1 may be stable.", "The study in r²SCAN has these doubts, which the hybrid hasn't tested. Two or more of the vacancy's holes can bond the anions around it in many ways, and the search began from few of those. In our tests on cations' vacancies a wider one lowered some states by over 1 eV, and changed the stable charges of 25 of 38, mostly by adding a positive one low in the gap. So at the charges that hold that many holes the energy may be too high, and a stable charge or a level may be missing or wrong.", "The remaining notes are on the crystal's structure and ground state.", "At its size, the gap in r²SCAN+rVV10 is typically 20 to 40% too narrow, by our tests, and can be under half the real one."], "on_the_method": {"known_error": "This sort of defect wasn't checked systematically, but donors' levels deeper than 0.1 eV were 0.3 eV from measured ones on average, and anion vacancies' 0.5 eV."}}, "run_times": {"this_property": ["Our DFT code, r²SCAN single point, 2 runs (6 atoms): 13 s (72 k-points) and 30 s (280 k-points) on 4 vCPUs (AMD EPYC).", "Our DFT code, r²SCAN single point with band energies, 3 runs (6 atoms, 72 k-points): from 17 s (bands at 75 k-points) to 27 s (bands at 216 k-points) on 4 vCPUs (AMD EPYC), summing to 66 s.", "Our DFT code, HSE06 single point with band energies (6 atoms, 112 k-points, bands at 4 k-points): 2.2 min on 16 vCPUs (AMD EPYC).", "Our DFT code, r²SCAN single point with band energies (6 atoms, 144 k-points, bands at 4 k-points): 24 s on 4 vCPUs (Intel Xeon).", "Our DFT code, r²SCAN DFPT Γ-point phonons, permittivity and Born charges with their ground state (6 atoms, 160 k-points, 576-point k-mesh for the density and further k-points of its own for the field's response): 1.9 min on 16 vCPUs (AMD EPYC).", "pydefect, finite-size charge corrections, 26 runs: 2 to 4 s each on 4 vCPUs, summing to 67 s.", "Its runs, timed or not, include those on the perfect crystal, and the semilocal search for the defect's structures."]}}